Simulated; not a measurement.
{"formula": "Ti12CuZn3", "space_group": "P4/mmm", "property": "magnetic moments under pressure", "method": {"name": "r²SCAN, from cells of slightly less and more volume with the shape and atoms relaxed, at 0 K", "program": "dft", "known_error": "In our tests of r²SCAN on three strongly magnetic metals, the net moment's fall with pressure was within 12% of the measured one in two of them, but three times too small in YFe₂, and in 29 crystals whose d ln m/d ln V was 1 or more, another meta-GGA found no magnetic order in half, and typically differed by a factor of two in the rest."}, "notes": ["The remaining notes are on the crystal's structure and ground state.", "r²SCAN can give a metal moments that are too large, or that the real one lacks, and can choose the wrong order."], "caution": "Some of these results are doubtful; see the notes after them.", "values": {"log_moment_slope_with_log_volume": 4.47, "hydrostatic_bulk_modulus_GPa": 109}, "structure": {"cell": {"a": 4.006, "c": 15.94}, "sites": [["Ti", "1a", 0, 0, 0], ["Ti", "1b", 0, 0, 0.5], ["Ti", "2g", 0, 0, 0.2483], ["Ti", "4i", 0, 0.5, 0.1228], ["Ti", "4i", 0, 0.5, 0.3744], ["Cu", "1c", 0.5, 0.5, 0], ["Zn", "1d", 0.5, 0.5, 0.5], ["Zn", "2h", 0.5, 0.5, 0.2483]], "relaxed_in": "r²SCAN", "starting_structure": "a calculated one from the Alexandria database"}, "ground_state": {"method": "r²SCAN", "program": "dft", "energy_above_hull_meV_per_atom": 48, "magnetic_order": "antiferromagnetic"}, "notes_on_the_results": {"notes": ["With 2% less and more volume (steps of 0.02 in ln V), and the shape and atoms relaxed, in the same magnetic order, the pressure changes by +2.27 and −2.09 GPa, which is a bulk modulus of 109 GPa. Each 1% of volume changes a by 0.36% and c by 0.29%.", "The integral of the spin density's size, which is 0.39 μB per atom, changes by −9.11% when squeezed and by +8.76% when stretched, so d ln m/d ln V is 4.47.", "Its elastic constants didn't settle whether the structure is mechanically stable, and these results are for it with its symmetry kept."]}, "run_times": {"this_property": ["r²SCAN relaxation in a fixed cell, 5 runs (16 atoms, 324 k-points, spin-polarised): from 58 s (1 step) to 2.9 min (3 steps) on 16 vCPUs (Intel Xeon), summing to 9.4 min."]}}